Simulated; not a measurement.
{"formula": "Tl2CuRhF6", "space_group": "Fm-3m", "property": "Bader charges", "method": {"name": "r²SCAN, with Bader's analysis of the density", "program": "our DFT code", "known_error": "In our tests on over 100 crystals, our DFT code's and VASP's mean charges of an element differed by 0.01 e in the median, and by about 0.3 e at most, in perchlorates, where our DFT code's match a calculation with all the electrons."}, "notes": ["A Bader charge is not an oxidation state: in a salt it's usually smaller, and in an alloy it also counts how the atoms share the space.", "Our own script averages the atoms' charges, and gives any maximum of the density on a bond between two like atoms of a non-metal or metalloid to those atoms.", "The values leave out spin–orbit coupling.", "The remaining notes are on the crystal's structure and ground state.", "r²SCAN puts Cu's and Ag's filled d levels too high, so such a compound's gap is typically 1 to 2 eV too narrow, and can close."], "structure": {"cell": {"a": 8.33}, "sites": [["Tl", "8c", 0.25, 0.25, 0.25], ["Cu", "4a", 0, 0, 0], ["Rh", "4b", 0.5, 0.5, 0.5], ["F", "24e", 0.2543, 0, 0]], "relaxed_in": "r²SCAN", "starting_structure": "a calculated one from the Open Quantum Materials Database"}, "values": {"mean_charges_e": {"Tl": 0.9, "Cu": 1.09, "Rh": 1.48, "F": -0.73}, "mean_basin_volumes_Å3": {"Tl": 24.5, "Cu": 10.1, "Rh": 12.4, "F": 12.2}}, "ground_state": {"method": "r²SCAN", "program": "our DFT code", "energy_above_hull_meV_per_atom": 41, "magnetic_order": "none"}, "run_times": {"this_property": ["Our DFT code, r²SCAN single point with Bader charges (10 atoms, 7×7×7 k-mesh): 10 s on 4 vCPUs (Intel Xeon)."]}}